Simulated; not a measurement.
{"formula": "ScOsGe", "space_group": "P-62m", "property": "surface energy and work function", "of": {"face": "(1 0 -1 0)", "termination": "Sc, with Ge at 0.41 Å beneath it as cut"}, "method": {"name": "r²SCAN on a slab", "program": "dft", "known_error": "In our r²SCAN tests, work functions were 0.2 eV too low on average and up to 0.7 (37 faces of 16 crystals), and five elements' mean surface energies within 21% of measurement; compounds' are untested."}, "notes": ["The surface stress is rough: in our test on one face of a metal, it went from 0.8 to 1.9 N/m with the mesh and the thickness.", "The cut breaks 16.7 Sc–Ge (2.73 Å), 16.7 Sc–Os (2.95 Å) and 8.3 Os–Ge (2.64 Å) bonds per nm², for the two new faces together.", "The slab is bare and stoichiometric. A learned potential (PET-OMat) chose its cut and starting positions, from which r²SCAN relaxed it. A reconstruction may have been missed, and no other thickness was tried.", "The values leave out spin–orbit coupling."], "values": {"surface_energy_J_per_m2": 2.26, "work_function_eV": 4.08, "tensile_surface_stress_averaged_over_directions_N_per_m": 3.4, "outer_atoms_move_out_from_slab_middle_A": {"Sc": -0.12}}, "structure": {"cell": {"a": 6.966, "c": 3.44}, "sites": [["Sc", "3f", 0.4011, 0, 0], ["Os", "3g", 0.7449, 0, 0.5], ["Ge", "1a", 0, 0, 0], ["Ge", "2d", "1/3", "2/3", 0.5]], "relaxed_in": "r²SCAN", "starting_structure": "a calculated one from the Materials Project", "slab": {"atoms": 27, "thickness_A": 18.1, "surface_cell": {"a": 3.44, "b": 6.97, "gamma": 90.0}}}, "ground_state": {"method": "r²SCAN", "program": "dft", "energy_above_hull_meV_per_atom": 0, "magnetic_order": "none"}, "run_times": {"this_property": ["The learned potential PET-OMat, first guess at the structure, which DFT may not use (9 atoms): 9 s on 4 vCPUs (Intel Xeon).", "The learned potential PET-OMat, screening and relaxations of candidate slabs, 3 runs (at most 112 atoms): from 62 s (1 face) to 4.6 min (9 faces) on 16 vCPUs (AMD EPYC), summing to 7.1 min.", "r²SCAN relaxation in a fixed cell, 4 runs (cell with vacuum): from 42 s (27 atoms, 33 k-points, 6 steps) to 76 s (45 atoms, 25 k-points, 6 steps) on 16 vCPUs (AMD EPYC), summing to 3.4 min.", "r²SCAN single point, 4 runs (cell with vacuum): from 54 s (27 atoms, 128 k-points) to 69 s (45 atoms, 49 k-points) on 16 vCPUs (AMD EPYC), summing to 3.9 min.", "r²SCAN single point, 3 runs (9 atoms): from 99 s (1,323 k-points) to 1.7 min (1,520 k-points) on 4 vCPUs (AMD EPYC), summing to 5.0 min.", "Together these used 4.2 vCPU-hours.", "These runs were for 4 cuts of its faces together."]}}